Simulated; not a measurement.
{"property": "XPS core-level shifts at a defect", "host": "monoclinic HfO₂", "formula": "HfO2", "space_group": "P2_1/c", "defect": "Ca on a site of Hf next to Ti on a site of Hf", "symbol": "Ca_Hf–Ti_Hf(-2)", "charge": -2, "series": ["Core-level shifts of Ca in monoclinic HfO₂", "Core-level shifts of Ti in monoclinic HfO₂", "Core-level shifts of the host's atoms around a guest on a site of Hf next to Ti on a site of Hf in monoclinic HfO₂"], "method": "Every value is calculated by DFT, and not measured, in the plane-wave PAW program VASP 6.6.1. The cell has 144 sites, on a lattice from r²SCAN in our DFT code, with one mean-value k-point, a cutoff of 410 eV and the PAW files Ca_sv, Hf_sv_GW, O and Ti_sv. The start is the lowest state of this charge in an earlier search of many sites, shapes and spins, in r²SCAN and HSE06. Its relaxation is in the meta-GGA r²SCAN, as a closed shell. That state's bonds, charges and core levels are used to choose at most three atoms, within 5.5 Å of the defect. On that structure, r²SCAN, the screened hybrid HSE06 and the GGA PBEsol give each one's binding energy as the difference of two total energies (ΔSCF), without and with a whole core hole. Its electron leaves the cell, the valence electrons relax, and the atoms and the other core electrons are held. The hole has no spin, and there is no spin–orbit coupling. Such an energy holds a constant of the PAW file, so only its shift is given, from a reference in the same supercell. Our own code aligns each cell with the perfect one by its far atoms' core levels, and takes out the potential of a charged defect's images, as Kumagai and Oba's point charges (Phys. Rev. B 89, 195205) in the crystal's calculated static permittivity. Bader charges are from critic2, with the smooth valence density summed in the whole density's basins, so they can differ from all-electron ones. The warm-ups start from neutral atoms' density, which in a charged cell draws a harmless warning from VASP's mixer (BRMIX).", "definitions": "A positive shift is to a higher binding energy. It's that between two peaks of one sample, with one Fermi level, in the limit of few defects. A defect that moves the Fermi level also moves all the peaks together, which isn't counted. A charged defect's own potential is counted, with no screening by free carriers or by a nearby defect of the other sign. The initial-state part is from the Kohn–Sham core level in the ground state, and the screening part is the rest, which is negative where the electrons screen the hole better than at the reference. The final state is the one that an SCF with a closed shell reached, and there are no satellites, widths or intensities. Few atoms lie beside a dilute defect, so a shift doesn't show that its peak could be seen. A small v is a vacancy.", "lab_check": "This method missed its lab check, whose mark was a mean miss of 25%. On 36 shifts of a host's atom with one or two known bonds changed, r²SCAN's mean miss was 0.63 eV, or 56% of the measured shifts' mean size (59% in HSE06 and 52% in PBEsol). Of the 34 that were measured at 0.3 eV or more, it gave 33 the right sign and 1 almost no shift, but it gave the smaller shift of Si–H in silicon the wrong sign. All are lines of O, C, Si, Ge or As, so no metal's line was checked, and none was measured at a lone defect in a bulk crystal. They are of the same bond at a surface, at an interface or in a film, where its strain, screening and charge differ. Our shift was too large in 13 of the 14 where our defect was charged (mostly O–H), and too small in 15 of the 22 where it was neutral. On 6 shifts between two forms of a guest, mostly in heavily doped or implanted samples, r²SCAN's mean miss was 2.55 eV (89%), with every sign right. Most of that miss is from two shifts in SiO₂ between forms of opposite charge, which it made about 2.5 times too large.", "known_error": "In our tests in r²SCAN, a cell about twice as large moved 35 shifts at 16 charged defects by a mean 0.02 eV (1.5% of their mean size) and at most 0.08, and 12 shifts at 6 neutral ones by a mean 0.04 eV (6%) and at most 0.15, at a deep defect in silicon. A cutoff of 600 eV with harder PAW files for the light elements moved 20 shifts by a mean 0.01 eV (0.7%). Like atoms' core levels in the perfect cells differ by up to 0.04 eV, and mostly by under 0.01, so a shift of under 0.1 eV means little. Searching 61 defects again, with three times the random moves, found a lower state at 7 of their 183 stable charges (4%).", "lines": [{"line": "Ca 2p", "atom": "Ca1", "which": "the defect's own Ca", "neighbours_in_r²SCAN": "7 O at 2.20 to 2.42 Å", "Bader_charge_in_r²SCAN_e": 1.57, "against": "the line of Ca_Hf(-2) in the same crystal", "shift_eV": {"r²SCAN": 0.25, "HSE06": 0.26, "PBEsol": 0.23}, "agreement_between_methods": "The three methods agree on the sign. They span 0.03 eV, or 12% of their mean size.", "parts_in_r²SCAN_eV": {"initial_state": 0.26, "screening": -0.01}, "alignment_and_images_included_in_r²SCAN_eV": -0.02, "reference_sites_in_r²SCAN": [{"neighbours": "7 O at 2.20 to 2.40 Å", "Bader_charge_e": 1.56}]}, {"line": "Ti 2p", "atom": "Ti2", "which": "the defect's own Ti", "neighbours_in_r²SCAN": "7 O at 1.78 to 2.56 Å", "Bader_charge_in_r²SCAN_e": 2.29, "against": "the line of Ti_Hf(0) in the same crystal", "shift_eV": {"r²SCAN": -0.58, "HSE06": -0.62, "PBEsol": -0.56}, "agreement_between_methods": "The three methods agree on the sign. They span 0.06 eV, or 10% of their mean size.", "parts_in_r²SCAN_eV": {"initial_state": -0.77, "screening": 0.19}, "alignment_and_images_included_in_r²SCAN_eV": -0.4, "reference_sites_in_r²SCAN": [{"neighbours": "7 O at 1.89 to 2.31 Å", "Bader_charge_e": 2.32}]}, {"line": "O 1s", "atom": "O3", "which": "the O whose bonds the defect changes most, or one of several such, which is on or near a site of its own, 1.8 Å from the nearest part of the defect", "neighbours_in_r²SCAN": "1 Ti at 1.78 Å, 1 Hf at 2.13 Å and 1 Ca at 2.28 Å", "Bader_charge_in_r²SCAN_e": -1.17, "against": "the line of O on the same kind of site in the perfect crystal", "shift_eV": {"r²SCAN": -0.52, "HSE06": -0.51, "PBEsol": -0.52}, "shift_from_the_mean_line_of_all_its_sites_eV": {"r²SCAN": -0.76, "HSE06": -0.77, "PBEsol": -0.76}, "agreement_between_methods": "The three methods agree on the sign. They span 0.01 eV, or 2% of their mean size.", "parts_in_r²SCAN_eV": {"initial_state": -0.19, "screening": -0.33}, "alignment_and_images_included_in_r²SCAN_eV": -0.45, "reference_sites_in_r²SCAN": [{"share": 0.5, "neighbours": "4 Hf at 2.14 to 2.25 Å", "Bader_charge_e": -1.35, "shift_from_the_mean_eV": 0.24}, {"is_this_atom's": true, "share": 0.5, "neighbours": "3 Hf at 2.04 to 2.14 Å", "Bader_charge_e": -1.29, "shift_from_the_mean_eV": -0.24}]}], "structure_in_r²SCAN": {"shape": "One Ca lies on a 7-fold site of Hf, with 7 O at 2.20 to 2.42 Å. One Ti lies on a 7-fold site of Hf, with 7 O at 1.78 to 2.56 Å. Those two atoms are 3.79 Å apart.", "largest_force_eV_per_Å": 0.04, "triplet_above_the_closed_shell_at_this_structure_and_k_point_eV": 3.89, "nearest_and_most_shifted_atoms": {"columns": "atom, x, y and z (Å from the defect's middle), Bader charge (e), and initial-state shift (eV; Ca 2p, Hf 4f, O 1s and Ti 2p) from its own site in the perfect crystal, or for one of the defect's own atoms from its reference", "rows": ["Ca1 -1.389 1.269 0.239 +1.57 +0.26", "Ti2 1.389 -1.269 -0.239 +2.29 -0.77", "O3 0.524 0.066 0.567 -1.17 -0.19", "O4 -0.188 -2.345 -0.484 -1.25 -0.08", "O5 0.735 -0.624 -2.054 -1.26 -0.15", "O6 2.105 -2.622 1.173 -1.34 -0.33", "O7 2.994 -0.180 -1.117 -1.34 -0.36", "O8 -0.208 2.968 -0.511 -1.28 -1.03", "O9 -2.143 -0.243 -1.266 -1.35 -0.78", "O10 2.567 -2.826 -1.401 -1.34 -0.42", "O11 -0.595 2.012 2.258 -1.29 -0.85", "O12 -2.603 -0.306 1.497 -1.34 -0.65", "O13 -3.087 2.522 1.321 -1.35 -0.82", "O14 -2.628 2.452 -1.466 -1.35 -0.77", "O15 2.783 -0.107 1.572 -1.32 -0.86", "Hf16 -1.006 -1.674 -2.365 +2.64 -0.36", "Hf17 1.469 3.938 -0.202 +2.62 -0.54"]}, "references": {"Ca_Hf(-2)": "One Ca lies on a 7-fold site of Hf, with 7 O at 2.20 to 2.40 Å.", "Ti_Hf(0)": "One Ti lies on a 7-fold site of Hf, with 7 O at 1.89 to 2.31 Å."}, "primitive_cell_Å": ["5.1136 0.0000 -0.0068", "0.0000 5.1816 0.0000", "-0.8647 0.0000 5.2237"], "supercell_matrix": [[-1, 2, -1], [1, 2, 1], [2, -1, -1]], "nearest_image_Å": 12.4}, "run_times": ["r²SCAN relaxation in VASP, with core levels and a triplet's single point, 3 runs (144 atoms): 676 to 2,308 s each on 16 vCPUs (AMD EPYC, Intel Xeon).", "r²SCAN relaxation of the perfect cell in VASP, with core levels and Bader charges (144 atoms): 341 s on 16 vCPUs (AMD EPYC).", "r²SCAN single point in VASP, and its Bader charges in critic2, 4 runs (144 atoms): 248 to 400 s each on 16 vCPUs (AMD EPYC, Intel Xeon).", "r²SCAN single points without a core hole and with each, in VASP, from a semilocal warm-up, 4 runs (144 atoms): 468 to 2,480 s each on 16 vCPUs (AMD EPYC).", "HSE06 single point without a core hole, in VASP, from a semilocal warm-up, 4 runs (144 atoms): 1,096 to 2,131 s each on 16 vCPUs (AMD EPYC, Intel Xeon).", "HSE06 single point with a core hole, in VASP, from a semilocal warm-up, 7 runs (144 atoms): 1,126 to 13,012 s each on 16 vCPUs (AMD EPYC, Intel Xeon).", "PBEsol single points without a core hole and with each, in VASP, from a semilocal warm-up, 4 runs (144 atoms): 370 to 947 s each on 16 vCPUs (AMD EPYC, Intel Xeon).", "PBEsol single point without a core hole, in VASP, from a semilocal warm-up (144 atoms): 222 s on 16 vCPUs (AMD EPYC)."]}